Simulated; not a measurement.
{"formula": "BaIn2Te2Se2", "space_group": "Cccm", "property": "electronic permittivity and Born charges", "method": {"name": "HSE06 perturbation theory, with the ions held, on the structure from r²SCAN+rVV10", "program": "dft", "known_error": "In our tests of HSE06 on 19 crystals without moments, the electronic permittivity was typically 2% from the measured one, and at worst 35% too low."}, "notes": ["The indices and the reflectance, at normal incidence, hold well below the gap and above the vibrations, and the polarisability is by Clausius and Mossotti's relation. A single permittivity is a mean over directions, and the single index and the reflectance follow from the mean electronic permittivity. The principal indices are listed lowest first, and the birefringence is their spread.", "Tensors have x along a and y in the plane of a and b, and a Born tensor is that of the atom at its site's listed position, with a row for each direction of the field.", "The structure's stability wasn't tested in HSE06.", "The values leave out spin–orbit coupling.", "The remaining notes are on the crystal's structure and ground state.", "The gap in r²SCAN+rVV10 is typically 20 to 30% too narrow, by our tests.", "With spin–orbit coupling a gap in r²SCAN+rVV10 is usually too narrow, so it needn't be nearer the real one than the gap without."], "caution": "Some of these results are doubtful; see the notes after them.", "values": {"electronic_permittivity": 6.39, "refractive_index": 2.53, "principal_refractive_indices": [2.283, 2.524, 2.754], "birefringence": 0.471, "reflectance_below_the_gap": 0.188, "electronic_polarisability_Å3_per_formula_unit": 37.3, "electronic_permittivity_tensor": [[7.58, 0, 0], [0, 5.21, 0], [0, 0, 6.37]], "born_charges_e": [{"site": "Ba", "mean": 2.72, "tensor": [[2.02, 0, 0], [0, 3.17, 0], [0, 0, 2.97]]}, {"site": "In", "mean": 2.78, "tensor": [[3.8, 0.25, 0], [0.02, 1.96, 0], [0, 0, 2.59]]}, {"site": "Te", "mean": -1.89, "tensor": [[-2.11, -0.3, 0], [-0.38, -1.42, 0], [0, 0, -2.14]]}, {"site": "Se", "mean": -2.25, "tensor": [[-2.7, -0.17, 0], [-0.3, -2.12, 0], [0, 0, -1.93]]}]}, "structure": {"cell": {"a": 7.017, "b": 11.779, "c": 11.765}, "sites": [["Ba", "4a", 0, 0, 0.25], ["In", "8l", 0.009, 0.2682, 0], ["Te", "8k", 0.25, 0.25, 0.3194], ["Se", "8l", 0.2217, 0.081, 0]], "relaxed_in": "r²SCAN+rVV10", "starting_structure": "a calculated one, made by putting other elements into a structure from the Materials Project or the Crystallography Open Database and relaxing it with the learned potential PET-OMat"}, "ground_state": {"method": "r²SCAN+rVV10", "program": "dft", "energy_above_hull_meV_per_atom": 17, "magnetic_order": "none"}, "notes_on_the_results": {"notes": ["Those differ slightly, which adds to the error of any difference between the runs, and can by itself fail a check.", "The field's first k-mesh was too coarse, so HSE06's response is from a finer one."]}, "run_times": {"this_property": ["HSE06 single point (14 atoms, 16 k-points): 17 s on 16 vCPUs (AMD EPYC).", "HSE06 DFPT permittivity and Born charges with their ground state (14 atoms, 16 k-points): 19 min on 32 vCPUs (AMD EPYC).", "r²SCAN DFPT permittivity and Born charges with their ground state (14 atoms, 16 k-points): 2.7 min on 16 vCPUs (AMD EPYC).", "r²SCAN DFPT permittivity and Born charges with their ground state (14 atoms, 32 k-points, further k-points of its own for the field's response): 63 s on 16 vCPUs (AMD EPYC).", "HSE06 DFPT permittivity and Born charges with their ground state (14 atoms, 32 k-points, further k-points of its own for the field's response): 2.3 min on 32 vCPUs (AMD EPYC).", "Together these used 13 vCPU-hours."]}}